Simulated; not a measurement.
{"formula": "TaRhTe2", "space_group": "P2_1/c", "property": "one free layer's structure and bands, and the energy to peel it off the crystal", "method": {"name": "r²SCAN+rVV10, with HSE06 for the gap that is marked so", "program": "dft", "known_error": "In our tests its exfoliation energies lay within the wide scatter of measurements for three crystals and 35% under the one measurement for a fourth, the gaps of 11 monolayers were on average a fifth narrower than tunnelling spectra give on a substrate (which itself narrows them), and the ionisation energies of three dichalcogenides were within 0.15 eV of the usual values on a substrate, so that with the narrow gaps their affinities came out 0.4 to 0.6 eV too large, while wide-gap BN's ionisation energy was 1.5 eV too small. Those tests were all without HSE06."}, "notes": ["X lies along the layer's a, and Y along its b.", "The layer's other figures leave out spin–orbit coupling.", "The shortest contact between the crystal's layers is Te–Te.", "The layer was relaxed with about 14 Å of vacuum between its images, keeping its symmetry, and wasn't tested for distortions or unstable vibrations. Its cell is converged to about 0.3% by its stress, with any steps made between relaxations in fixed cells.", "The space group and the ground state are the bulk crystal's, as are the sizes of the errors in the later notes, though their warnings about the method hold for the layer too."], "caution": "Some of these results are doubtful; see the notes after them.", "values": {"exfoliation_energy_meV_per_Å2": 23.7, "exfoliation_energy_meV_per_atom": 76, "layer_band_gap_eV": 0.25, "layer_gap_is_direct": null, "layer_least_direct_gap_eV": 0.3, "layer_least_direct_gap_at": "a point 0.3 of the way from Γ to X", "layer_band_gap_hse06_eV": 0.42, "layer_band_gap_with_spin_orbit_eV": 0.24, "layer_ionisation_energy_eV": 4.85, "layer_electron_affinity_eV": 4.6, "layer_magnetic_order": "none", "layer_thickness_between_outermost_nuclei_Å": 4.83, "layer_strain_when_freed_percent": {"least": -0.1, "greatest": 0.2}, "layer_spacing_in_the_crystal_Å": 7.56, "shortest_contact_between_layers_Å": 3.9}, "structure": {"free_layer": {"layer_group_in_its_standard_setting": "p2_1/b11", "cell": {"a": 6.386, "b": 8.013, "gamma": 90.0}, "columns": ["element", "x", "y", "height_Å"], "atoms": [["Rh", 0.1564, 0.4871, -0.823], ["Rh", 0.3436, 0.9871, -0.823], ["Rh", 0.6564, 0.0129, 0.823], ["Rh", 0.8436, 0.5129, 0.823], ["Ta", 0.5282, 0.6911, -0.181], ["Ta", 0.9718, 0.1911, -0.181], ["Ta", 0.0282, 0.8089, 0.181], ["Ta", 0.4718, 0.3089, 0.181], ["Te", 0.2288, 0.2288, -2.417], ["Te", 0.2712, 0.7288, -2.417], ["Te", 0.7403, 0.443, -1.751], ["Te", 0.7597, 0.9431, -1.751], ["Te", 0.2403, 0.057, 1.751], ["Te", 0.2597, 0.5569, 1.751], ["Te", 0.7288, 0.2712, 2.417], ["Te", 0.7712, 0.7712, 2.417]], "relaxed_in": "r²SCAN+rVV10"}, "bulk_crystal": {"cell": {"a": 8.332, "b": 6.375, "c": 8.023, "beta": 114.83}, "sites": [["Rh", "4e", 0.1112, 0.1553, 0.0607], ["Ta", "4e", 0.024, 0.5284, 0.819], ["Te", "4e", 0.2303, 0.7413, 0.1557], ["Te", "4e", 0.3203, 0.2301, 0.4098]], "relaxed_in": "r²SCAN+rVV10", "starting_structure": "a calculated one from the Alexandria database"}}, "ground_state": {"method": "r²SCAN+rVV10", "program": "dft", "energy_above_hull_meV_per_atom": 53, "magnetic_order": "none"}, "notes_on_the_results": {"notes": ["The layer's gap comes out indirect, with its valence top at a point 0.7 of the way from Γ to X and its conduction bottom at a point 0.2 of the way from Γ to Y, but by under 0.1 eV, too little for the method to settle.", "In HSE06, by the DFT code, at the same positions and without spin–orbit coupling, the layer's gap is 0.42 eV, direct or nearly so. The crystal's gap in HSE06 is zero.", "In the DFT code's r²SCAN+rVV10, the layer's gap is 0.24 eV with spin–orbit coupling and 0.25 eV without. The gaps alone don't show whether it has inverted the bands.", "The remaining notes are on the crystal's structure and ground state.", "The ground state's bands, in r²SCAN+rVV10, touch or overlap only slightly, and that functional can close a real gap."]}, "run_times": {"this_property": ["r²SCAN+rVV10 single point, 14 runs (16 atoms): from 21 s to 83 s (both of those: 567 k-points) on 16 vCPUs, summing to 12 min.", "r²SCAN+rVV10 single point, 2 runs (16 atoms, cell with vacuum): 50 s (12 k-points) and 56 s (20 k-points) on 4 vCPUs (Intel Xeon).", "r²SCAN+rVV10 relaxation in a fixed cell, 4 runs (16 atoms, 63 k-points, cell with vacuum): from 43 s to 64 s (both of those: 6 steps) on 16 vCPUs (Intel Xeon), summing to 3.5 min.", "r²SCAN+rVV10 single point with band energies, 6 runs (16 atoms, 20 k-points, cell with vacuum): from 15 s to 38 s (both of those: bands at 56 k-points) on 16 vCPUs, summing to 2.4 min.", "HSE06 single point with band energies, 9 runs (16 atoms): from 44 s (8 k-points, bands at 3 k-points, cell with vacuum) to 1.8 min (8 k-points, bands at 8 k-points, cell with vacuum) on 32 vCPUs (Intel Xeon), summing to 11 min.", "HSE06 single point, 2 runs (16 atoms): 41 s (48 k-points) and 47 s (8 k-points, cell with vacuum) on 32 vCPUs (Intel Xeon).", "r²SCAN+rVV10+SOC single point with band energies, 2 runs (16 atoms, 12 k-points, cell with vacuum): 17 s (with a search for the band edges over many further k-points) and 24 s (bands at 17 k-points) on 16 vCPUs (AMD EPYC).", "Together these used 12 vCPU-hours."]}}